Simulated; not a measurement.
{"material": "amorphous Al₀.₈Ta₀.₂O₁.₇ on Ge", "family": "amorphous insulators on silicon, germanium and other cubic channels", "design": {"channel": "Ge", "host": "Al", "guest": "Ta", "share": 0.2, "nitrogen": 0}, "what": "one periodic stack of amorphous Al₀.₈Ta₀.₂O₁.₇ and Ge(001), with two interfaces", "formula": "Al40Ta10Ge88O101", "method": "A stack is periodic, with two abrupt interfaces on Ge(001), and has no native oxide, interlayer, hydrogen or fixed charge. The insulator has just enough extra anions to take the electrons of the faces' cut bonds. The insulator was melted and quenched between the faces by the learned potential PET-MAD, with every mass set to 25 u, under restraints that keep the channel whole, its back bonds free of anions, the anions apart and the film unpolarised. Then r²SCAN relaxed it for up to about eight steps at one k-point, with the channel's inner planes held, and lined up the two sides by the potentials at their atoms. The insulator's edges are medians over 6 cells of the glass alone, which PET-MAD quenched and r²SCAN relaxed. They are from PBE0 with 1/ε∞ of exact exchange, in one snapshot of PET-MAD's zero-point and 300 K vibrations. The channel's edges are HSE06's at r²SCAN's lattice, with the valence edge raised as spin–orbit coupling raises r²SCAN's. The code is our DFT code, but for the channel's lattice and spin–orbit shift and the glass's ε∞, which are VASP's.", "check_against_measurements": {"summary": "This method failed its check, against internal photoemission from one group on 12 channels and photoemission from seven groups on silicon. Between channels, a change in the insulator's conduction edge over the channel's valence edge was 0.68 eV off (root mean square), where 0.5 was allowed and predicting no change gives 0.70. A change of insulator was 0.69 eV off for electrons, against 0.64, and 0.87 for holes, against 0.92. Without silica, both were about twice as far off as predicting no change. Against internal photoemission, the conduction edges of insulators other than silica lay 0.5 eV too low on silicon, on average, and 0.5 eV too high on germanium. Barriers for holes were 0.7 eV too high on average, and Al₂O₃'s and HfO₂'s on silicon 0.9 to 2.3 eV too high. Nine of the alloy channels weren't compared, SiGe among them. The channel's gap, which the barrier for electrons subtracts, is unchecked, as are the density, the permittivity and the bonds.", "properties": {}}, "caveats": ["The potential feels no long-range field, and it sets where the ions near the interface end up, and so the interface's dipole. Melting eight pairs again in r²SCAN moved their mean barriers by up to 0.7 eV, and the standard errors leave that out.", "A stack has a gap if r²SCAN gives it over 0.3 eV at its one k-point. The others are averaged in, and the mean is unsound if they are the majority.", "By our own rule, a cell is partly crystallised if its cations' strongest Bragg peak is over half a perfect crystal's. Glassy ones have 0.15 to 0.4 of it, and some lie between.", "The hybrid's gaps of these glasses can miss those of real films by about 2 eV either way. Silica's is 9.9 eV against a measured 8.9 (Afanas'ev and Stesmans, 2000)."], "against_photoemission": "This very pair wasn't compared. In the check's Al₂O₃ on Ge, the insulator's conduction edge over the channel's valence edge is 0.58 eV above one group's measured value, and the barrier for holes is 0.48 eV above what follows from that group's gap of the insulator. This design may miss by another amount.", "this_stack": {"electron_barrier_ev": 2.425, "hole_barrier_ev": 4.045, "r2scan_gap_at_one_k_point_ev": 0.63}, "mean_of_all_stacks": {"electron_barrier_ev": 2.494, "hole_barrier_ev": 3.984, "percent_with_a_gap": 100.0}, "partly_crystallised": false, "strongest_bragg_peak_of_the_cations": 0.181, "mean_atom_of_the_channel_faces": {"bonds_to_insulator_anions": 2.062, "bonds_to_insulator_cations": 0.062, "bonds_along_the_face": 0.0, "share_with_under_four_bonds": 0.0}, "largest_force_left_ev_angstrom": 0.164, "quench_ps": 13.8, "structure_from_learned_potential": {"lattice_angstrom": [[11.361, 0.0, 0.0], [0.0, 11.361, 0.0], [0.0, 0.0, 31.189]], "sites_fractional": [["Ge", 0.0296, 0.0283, 0.4656], ["Ge", 0.2462, 0.2281, 0.4433], ["Ge", 0.0256, 0.5129, 0.4504], ["Ge", 0.2379, 0.7203, 0.4519], ["Ge", 0.5349, 0.0312, 0.4732], ["Ge", 0.7195, 0.2753, 0.4619], ["Ge", 0.5319, 0.557, 0.4608], ["Ge", 0.7417, 0.7625, 0.4488], ["Ge", 0.1274, 0.3726, 0.404], ["Ge", 0.3938, 0.1068, 0.4089], ["Ge", 0.1217, 0.8751, 0.4148], ["Ge", 0.3809, 0.6233, 0.4075], ["Ge", 0.6204, 0.3984, 0.41], ["Ge", 0.8769, 0.1472, 0.4199], ["Ge", 0.6158, 0.8997, 0.4085], ["Ge", 0.877, 0.6278, 0.41], ["Ge", 0.9952, 0.2492, 0.3644], ["Ge", 0.2512, 0.9959, 0.3658], ["Ge", 0.9998, 0.7545, 0.3655], ["Ge", 0.256, 0.499, 0.3626], ["Ge", 0.5012, 0.2548, 0.3655], ["Ge", 0.7595, 0.0123, 0.3673], ["Ge", 0.5037, 0.7568, 0.3642], ["Ge", 0.7547, 0.5037, 0.3638], ["Ge", 0.125, 0.125, 0.3187], ["Ge", 0.375, 0.375, 0.3187], ["Ge", 0.125, 0.625, 0.3187], ["Ge", 0.375, 0.875, 0.3187], ["Ge", 0.625, 0.125, 0.3187], ["Ge", 0.875, 0.375, 0.3187], ["Ge", 0.625, 0.625, 0.3187], ["Ge", 0.875, 0.875, 0.3187], ["Ge", 0.0, 0.0, 0.2732], ["Ge", 0.25, 0.25, 0.2732], ["Ge", 0.0, 0.5, 0.2732], ["Ge", 0.25, 0.75, 0.2732], ["Ge", 0.5, 0.0, 0.2732], ["Ge", 0.75, 0.25, 0.2732], ["Ge", 0.5, 0.5, 0.2732], ["Ge", 0.75, 0.75, 0.2732], ["Ge", 0.125, 0.375, 0.2277], ["Ge", 0.375, 0.125, 0.2277], ["Ge", 0.125, 0.875, 0.2277], ["Ge", 0.375, 0.625, 0.2277], ["Ge", 0.625, 0.375, 0.2277], ["Ge", 0.875, 0.125, 0.2277], ["Ge", 0.625, 0.875, 0.2277], ["Ge", 0.875, 0.625, 0.2277], ["Ge", 0.0, 0.25, 0.1821], ["Ge", 0.25, 0.0, 0.1821], ["Ge", 0.0, 0.75, 0.1821], ["Ge", 0.25, 0.5, 0.1821], ["Ge", 0.5, 0.25, 0.1821], ["Ge", 0.75, 0.0, 0.1821], ["Ge", 0.5, 0.75, 0.1821], ["Ge", 0.75, 0.5, 0.1821], ["Ge", 0.125, 0.125, 0.1366], ["Ge", 0.375, 0.375, 0.1366], ["Ge", 0.125, 0.625, 0.1366], ["Ge", 0.375, 0.875, 0.1366], ["Ge", 0.625, 0.125, 0.1366], ["Ge", 0.875, 0.375, 0.1366], ["Ge", 0.625, 0.625, 0.1366], ["Ge", 0.875, 0.875, 0.1366], ["Ge", 0.9962, 0.0035, 0.0894], ["Ge", 0.2561, 0.2477, 0.0895], ["Ge", 0.0063, 0.4885, 0.09], ["Ge", 0.2541, 0.7509, 0.0897], ["Ge", 0.5055, 0.9942, 0.0898], ["Ge", 0.7518, 0.2544, 0.0884], ["Ge", 0.4968, 0.5023, 0.0877], ["Ge", 0.7571, 0.7462, 0.0905], ["Ge", 0.1406, 0.3744, 0.0413], ["Ge", 0.3833, 0.1218, 0.0446], ["Ge", 0.1171, 0.8687, 0.0466], ["Ge", 0.3859, 0.6413, 0.0396], ["Ge", 0.6177, 0.3712, 0.0419], ["Ge", 0.8881, 0.1403, 0.0408], ["Ge", 0.6442, 0.8801, 0.0443], ["Ge", 0.8751, 0.6078, 0.0469], ["Ge", 0.0479, 0.2297, 0.9893], ["Ge", 0.2427, 0.9992, 0.0047], ["Ge", 0.0103, 0.7203, 0.0033], ["Ge", 0.236, 0.5332, 0.9978], ["Ge", 0.5155, 0.2275, 0.9936], ["Ge", 0.742, 0.0345, 0.9985], ["Ge", 0.552, 0.7416, 0.9942], ["Ge", 0.7341, 0.5063, 0.9978], ["Al", 0.2601, 0.7442, 0.7696], ["Al", 0.8877, 0.9521, 0.6854], ["O", 0.9544, 0.2207, 0.7909], ["Al", 0.0176, 0.7248, 0.7803], ["O", 0.4678, 0.6566, 0.7163], ["O", 0.2408, 0.9261, 0.5421], ["O", 0.0459, 0.5921, 0.8114], ["O", 0.8029, 0.627, 0.6193], ["Al", 0.9477, 0.1137, 0.56], ["Al", 0.5774, 0.4087, 0.5398], ["Al", 0.0464, 0.6087, 0.8676], ["O", 0.7646, 0.7884, 0.885], ["O", 0.3154, 0.8815, 0.6293], ["O", 0.9005, 0.3787, 0.8652], ["O", 0.2184, 0.3846, 0.7865], ["O", 0.9713, 0.9984, 0.5196], ["O", 0.5028, 0.5259, 0.5136], ["O", 0.6324, 0.4302, 0.592], ["Al", 0.0268, 0.6967, 0.695], ["Al", 0.5808, 0.7911, 0.5282], ["Ta", 0.8278, 0.2492, 0.8274], ["O", 0.3609, 0.4844, 0.6558], ["Ta", 0.1165, 0.2506, 0.7741], ["Al", 0.5967, 0.0992, 0.8487], ["O", 0.6854, 0.8801, 0.8002], ["O", 0.6405, 0.1411, 0.4658], ["Ta", 0.8494, 0.8647, 0.5482], ["Al", 0.2739, 0.5064, 0.8983], ["O", 0.1098, 0.2143, 0.7178], ["Ta", 0.6226, 0.4883, 0.8146], ["Al", 0.8118, 0.4747, 0.8989], ["Al", 0.4674, 0.8043, 0.7073], ["O", 0.0384, 0.4372, 0.7413], ["Al", 0.7167, 0.4962, 0.637], ["Al", 0.7736, 0.6308, 0.733], ["O", 0.5344, 0.2261, 0.865], ["O", 0.8478, 0.2883, 0.7169], ["O", 0.6241, 0.6929, 0.4822], ["Al", 0.8082, 0.0396, 0.9003], ["O", 0.4766, 0.5645, 0.8291], ["O", 0.2288, 0.2637, 0.6401], ["Ta", 0.6506, 0.0293, 0.7585], ["Al", 0.512, 0.3026, 0.7378], ["O", 0.0244, 0.2897, 0.9393], ["O", 0.0116, 0.8616, 0.6976], ["Al", 0.6394, 0.2835, 0.6153], ["Al", 0.2213, 0.0394, 0.9215], ["O", 0.5385, 0.8323, 0.6525], ["O", 0.8129, 0.0254, 0.572], ["O", 0.0096, 0.536, 0.5682], ["O", 0.9256, 0.0984, 0.6687], ["O", 0.1346, 0.6079, 0.4813], ["O", 0.7793, 0.9956, 0.7242], ["O", 0.1035, 0.2515, 0.8509], ["Al", 0.6721, 0.0689, 0.5932], ["O", 0.6936, 0.3665, 0.5054], ["O", 0.9191, 0.7763, 0.9636], ["O", 0.8061, 0.1833, 0.882], ["Al", 0.0492, 0.8823, 0.846], ["O", 0.5419, 0.3995, 0.6942], ["O", 0.1182, 0.738, 0.6473], ["O", 0.6855, 0.5015, 0.8686], ["O", 0.1698, 0.4082, 0.5418], ["O", 0.1662, 0.0296, 0.6712], ["O", 0.3709, 0.2648, 0.7173], ["Ta", 0.0895, 0.1715, 0.6529], ["Al", 0.4119, 0.2652, 0.8935], ["O", 0.2977, 0.4769, 0.9516], ["Ta", 0.696, 0.7531, 0.6439], ["O", 0.8387, 0.8109, 0.4917], ["O", 0.9034, 0.9656, 0.864], ["O", 0.2939, 0.1801, 0.5601], ["O", 0.5949, 0.1715, 0.7371], ["O", 0.722, 0.1171, 0.8093], ["Al", 0.8987, 0.7437, 0.9108], ["O", 0.2826, 0.5866, 0.7868], ["O", 0.7135, 0.7426, 0.7016], ["O", 0.7892, 0.4388, 0.952], ["O", 0.43, 0.0835, 0.512], ["O", 0.4577, 0.7957, 0.5627], ["O", 0.4817, 0.2463, 0.6256], ["Al", 0.9627, 0.6334, 0.6094], ["O", 0.8232, 0.9994, 0.9528], ["O", 0.3124, 0.323, 0.4788], ["O", 0.9509, 0.7699, 0.5766], ["O", 0.2985, 0.1488, 0.8906], ["O", 0.7707, 0.3456, 0.6414], ["O", 0.1692, 0.1128, 0.4817], ["Al", 0.8126, 0.209, 0.6704], ["O", 0.7839, 0.5122, 0.6961], ["O", 0.5156, 0.0243, 0.8097], ["O", 0.4897, 0.3885, 0.7848], ["O", 0.6276, 0.1262, 0.9772], ["Al", 0.2739, 0.0617, 0.5249], ["O", 0.3448, 0.7678, 0.4878], ["O", 0.5246, 0.7969, 0.858], ["O", 0.1476, 0.1046, 0.9705], ["O", 0.0574, 0.1107, 0.5985], ["Ta", 0.3703, 0.3217, 0.6617], ["O", 0.1439, 0.9957, 0.873], ["Ta", 0.198, 0.8687, 0.6698], ["O", 0.6968, 0.1422, 0.642], ["O", 0.9272, 0.8161, 0.8099], ["O", 0.999, 0.3217, 0.6523], ["Al", 0.4647, 0.1726, 0.5666], ["O", 0.2934, 0.9428, 0.9552], ["O", 0.2322, 0.6711, 0.5614], ["Al", 0.3066, 0.79, 0.5423], ["Al", 0.0432, 0.346, 0.8884], ["Al", 0.8035, 0.8668, 0.8354], ["Al", 0.5218, 0.8696, 0.8048], ["O", 0.1201, 0.6285, 0.9789], ["Al", 0.2991, 0.3217, 0.5343], ["Al", 0.194, 0.1297, 0.8487], ["O", 0.3032, 0.8268, 0.7164], ["O", 0.1206, 0.4826, 0.887], ["Al", 0.6196, 0.8432, 0.8987], ["O", 0.133, 0.6689, 0.7383], ["O", 0.8055, 0.8792, 0.643], ["Al", 0.1429, 0.5256, 0.7719], ["O", 0.1412, 0.8173, 0.8002], ["O", 0.9367, 0.2582, 0.5476], ["O", 0.2061, 0.1246, 0.7932], ["O", 0.3471, 0.3949, 0.8663], ["O", 0.5494, 0.8199, 0.9464], ["O", 0.3884, 0.7875, 0.7985], ["Al", 0.4565, 0.8901, 0.6085], ["O", 0.9885, 0.57, 0.6621], ["O", 0.7008, 0.7989, 0.5677], ["Al", 0.1489, 0.566, 0.5403], ["O", 0.6424, 0.6213, 0.9776], ["O", 0.9187, 0.6756, 0.7384], ["O", 0.0383, 0.7618, 0.8827], ["O", 0.6277, 0.1976, 0.5661], ["O", 0.4417, 0.2726, 0.9483], ["O", 0.6955, 0.5955, 0.7794], ["O", 0.9592, 0.4357, 0.4909], ["O", 0.9079, 0.5942, 0.8954], ["O", 0.6599, 0.9931, 0.8847], ["Ta", 0.931, 0.4174, 0.6958], ["Al", 0.489, 0.544, 0.681], ["Al", 0.4073, 0.6972, 0.8461], ["O", 0.2965, 0.6459, 0.8781], ["Al", 0.0048, 0.3898, 0.5419], ["O", 0.6101, 0.9274, 0.5056], ["O", 0.4484, 0.3262, 0.5483], ["O", 0.5996, 0.6001, 0.6462], ["Al", 0.3588, 0.4566, 0.81], ["O", 0.5216, 0.021, 0.5927], ["O", 0.7244, 0.3548, 0.8014], ["O", 0.5356, 0.906, 0.7416]]}, "structure_after_r2scan": {"lattice_angstrom": [[11.361, 0.0, 0.0], [0.0, 11.361, 0.0], [0.0, 0.0, 31.189]], "sites_fractional": [["Ge", 0.0233, 0.0282, 0.4657], ["Ge", 0.2388, 0.2308, 0.4437], ["Ge", 0.019, 0.5106, 0.4524], ["Ge", 0.2304, 0.7176, 0.4527], ["Ge", 0.5291, 0.0232, 0.4715], ["Ge", 0.711, 0.2667, 0.4616], ["Ge", 0.5232, 0.5525, 0.4603], ["Ge", 0.736, 0.7535, 0.4496], ["Ge", 0.121, 0.3738, 0.4049], ["Ge", 0.3871, 0.1093, 0.4113], ["Ge", 0.1154, 0.8741, 0.4164], ["Ge", 0.3741, 0.624, 0.4078], ["Ge", 0.6169, 0.3939, 0.4104], ["Ge", 0.8749, 0.1476, 0.4207], ["Ge", 0.6177, 0.8952, 0.4104], ["Ge", 0.8725, 0.6233, 0.4109], ["Ge", 0.9929, 0.2479, 0.3639], ["Ge", 0.2493, 0.9952, 0.3664], ["Ge", 0.9967, 0.7521, 0.3658], ["Ge", 0.2535, 0.4965, 0.3625], ["Ge", 0.4966, 0.2522, 0.3653], ["Ge", 0.7582, 0.0099, 0.3673], ["Ge", 0.5027, 0.756, 0.3645], ["Ge", 0.7512, 0.4998, 0.3635], ["Ge", 0.125, 0.125, 0.3187], ["Ge", 0.375, 0.375, 0.3187], ["Ge", 0.125, 0.625, 0.3187], ["Ge", 0.375, 0.875, 0.3187], ["Ge", 0.625, 0.125, 0.3187], ["Ge", 0.875, 0.375, 0.3187], ["Ge", 0.625, 0.625, 0.3187], ["Ge", 0.875, 0.875, 0.3187], ["Ge", 0.0, 0.0, 0.2732], ["Ge", 0.25, 0.25, 0.2732], ["Ge", 0.0, 0.5, 0.2732], ["Ge", 0.25, 0.75, 0.2732], ["Ge", 0.5, 0.0, 0.2732], ["Ge", 0.75, 0.25, 0.2732], ["Ge", 0.5, 0.5, 0.2732], ["Ge", 0.75, 0.75, 0.2732], ["Ge", 0.125, 0.375, 0.2277], ["Ge", 0.375, 0.125, 0.2277], ["Ge", 0.125, 0.875, 0.2277], ["Ge", 0.375, 0.625, 0.2277], ["Ge", 0.625, 0.375, 0.2277], ["Ge", 0.875, 0.125, 0.2277], ["Ge", 0.625, 0.875, 0.2277], ["Ge", 0.875, 0.625, 0.2277], ["Ge", 0.0, 0.25, 0.1821], ["Ge", 0.25, 0.0, 0.1821], ["Ge", 0.0, 0.75, 0.1821], ["Ge", 0.25, 0.5, 0.1821], ["Ge", 0.5, 0.25, 0.1821], ["Ge", 0.75, 0.0, 0.1821], ["Ge", 0.5, 0.75, 0.1821], ["Ge", 0.75, 0.5, 0.1821], ["Ge", 0.125, 0.125, 0.1366], ["Ge", 0.375, 0.375, 0.1366], ["Ge", 0.125, 0.625, 0.1366], ["Ge", 0.375, 0.875, 0.1366], ["Ge", 0.625, 0.125, 0.1366], ["Ge", 0.875, 0.375, 0.1366], ["Ge", 0.625, 0.625, 0.1366], ["Ge", 0.875, 0.875, 0.1366], ["Ge", 0.9957, 0.0032, 0.0905], ["Ge", 0.2541, 0.2482, 0.0903], ["Ge", 0.0043, 0.4884, 0.091], ["Ge", 0.2527, 0.7509, 0.0905], ["Ge", 0.5038, 0.9947, 0.0907], ["Ge", 0.7507, 0.2542, 0.0893], ["Ge", 0.4955, 0.502, 0.0888], ["Ge", 0.7554, 0.7468, 0.0915], ["Ge", 0.1349, 0.3723, 0.042], ["Ge", 0.3786, 0.12, 0.0454], ["Ge", 0.113, 0.8666, 0.0474], ["Ge", 0.3812, 0.6376, 0.0407], ["Ge", 0.6143, 0.3695, 0.0431], ["Ge", 0.8832, 0.1363, 0.042], ["Ge", 0.6393, 0.8776, 0.0453], ["Ge", 0.8714, 0.6072, 0.0484], ["Ge", 0.039, 0.2271, 0.9914], ["Ge", 0.2375, 0.9969, 0.0066], ["Ge", 0.0047, 0.7189, 0.0049], ["Ge", 0.2293, 0.5315, 0.0002], ["Ge", 0.5096, 0.2251, 0.9957], ["Ge", 0.7358, 0.0316, 0.0007], ["Ge", 0.5454, 0.7377, 0.9971], ["Ge", 0.7301, 0.5053, 0.0003], ["Al", 0.242, 0.739, 0.7714], ["Al", 0.871, 0.9447, 0.6897], ["O", 0.9391, 0.2112, 0.7941], ["Al", 0.0005, 0.7197, 0.7837], ["O", 0.4522, 0.6499, 0.7175], ["O", 0.2341, 0.9232, 0.5423], ["O", 0.0311, 0.5881, 0.8151], ["O", 0.7963, 0.6266, 0.6237], ["Al", 0.9372, 0.1089, 0.5608], ["Al", 0.5686, 0.4012, 0.5392], ["Al", 0.0341, 0.6068, 0.8712], ["O", 0.7486, 0.786, 0.8875], ["O", 0.2984, 0.8684, 0.6306], ["O", 0.8857, 0.3725, 0.867], ["O", 0.2042, 0.3797, 0.7887], ["O", 0.9607, 0.9986, 0.5189], ["O", 0.4936, 0.5178, 0.513], ["O", 0.6243, 0.4259, 0.5912], ["Al", 0.0058, 0.6861, 0.6988], ["Al", 0.5699, 0.7849, 0.5291], ["Ta", 0.8099, 0.2438, 0.8291], ["O", 0.3479, 0.4789, 0.6561], ["Ta", 0.1007, 0.2453, 0.7766], ["Al", 0.5797, 0.095, 0.8505], ["O", 0.6665, 0.8743, 0.8031], ["O", 0.6418, 0.1302, 0.4706], ["Ta", 0.8359, 0.8599, 0.5489], ["Al", 0.258, 0.5023, 0.9009], ["O", 0.0947, 0.2053, 0.7206], ["Ta", 0.6051, 0.4832, 0.8179], ["Al", 0.7988, 0.47, 0.9007], ["Al", 0.4498, 0.7975, 0.7085], ["O", 0.0176, 0.427, 0.7471], ["Al", 0.7057, 0.4951, 0.6351], ["Al", 0.7539, 0.6275, 0.7371], ["O", 0.5167, 0.2228, 0.8658], ["O", 0.8265, 0.2799, 0.72], ["O", 0.6151, 0.6868, 0.4825], ["Al", 0.79, 0.0376, 0.9021], ["O", 0.459, 0.5595, 0.8326], ["O", 0.2118, 0.2559, 0.6434], ["Ta", 0.6308, 0.023, 0.7604], ["Al", 0.4932, 0.2975, 0.7401], ["O", 0.0122, 0.2788, 0.9404], ["O", 0.9948, 0.8506, 0.7005], ["Al", 0.6284, 0.2796, 0.6168], ["Al", 0.2064, 0.037, 0.924], ["O", 0.5213, 0.8254, 0.6547], ["O", 0.8022, 0.0203, 0.5728], ["O", 0.0037, 0.5351, 0.5722], ["O", 0.915, 0.0877, 0.674], ["O", 0.1287, 0.6059, 0.4829], ["O", 0.7621, 0.9853, 0.7282], ["O", 0.0917, 0.2496, 0.8525], ["Al", 0.6618, 0.0634, 0.5949], ["O", 0.685, 0.3584, 0.5053], ["O", 0.9083, 0.7708, 0.9659], ["O", 0.7819, 0.1812, 0.8837], ["Al", 0.0319, 0.8804, 0.8482], ["O", 0.5234, 0.395, 0.6972], ["O", 0.0876, 0.7266, 0.6465], ["O", 0.6692, 0.4939, 0.8717], ["O", 0.1632, 0.407, 0.5454], ["O", 0.1522, 0.0161, 0.6739], ["O", 0.353, 0.2607, 0.7189], ["Ta", 0.0755, 0.1605, 0.6557], ["Al", 0.3977, 0.2623, 0.896], ["O", 0.2899, 0.4749, 0.9537], ["Ta", 0.6828, 0.749, 0.6462], ["O", 0.8294, 0.8015, 0.4933], ["O", 0.8855, 0.9652, 0.8653], ["O", 0.2849, 0.1741, 0.5609], ["O", 0.5733, 0.1647, 0.7398], ["O", 0.7038, 0.1113, 0.811], ["Al", 0.8827, 0.7406, 0.9132], ["O", 0.2658, 0.5822, 0.7898], ["O", 0.696, 0.7369, 0.7042], ["O", 0.7823, 0.4357, 0.9543], ["O", 0.4237, 0.078, 0.5124], ["O", 0.447, 0.7898, 0.5644], ["O", 0.4726, 0.244, 0.6286], ["Al", 0.9642, 0.6363, 0.6138], ["O", 0.813, 0.9967, 0.9541], ["O", 0.3008, 0.3225, 0.4813], ["O", 0.9373, 0.7691, 0.5785], ["O", 0.284, 0.1462, 0.8934], ["O", 0.7546, 0.3483, 0.6446], ["O", 0.1619, 0.1107, 0.4818], ["Al", 0.8131, 0.2093, 0.6694], ["O", 0.7679, 0.5065, 0.7024], ["O", 0.4975, 0.0184, 0.8122], ["O", 0.4723, 0.3835, 0.7874], ["O", 0.6214, 0.1236, 0.9802], ["Al", 0.2675, 0.0583, 0.5242], ["O", 0.3372, 0.7586, 0.4897], ["O", 0.504, 0.793, 0.8607], ["O", 0.1386, 0.1022, 0.9739], ["O", 0.0411, 0.0995, 0.6018], ["Ta", 0.357, 0.3168, 0.663], ["O", 0.1276, 0.9939, 0.8755], ["Ta", 0.1781, 0.8561, 0.6699], ["O", 0.6948, 0.1414, 0.6421], ["O", 0.9105, 0.8124, 0.8128], ["O", 0.9706, 0.3025, 0.6566], ["Al", 0.4561, 0.1642, 0.5653], ["O", 0.2825, 0.9406, 0.9565], ["O", 0.2206, 0.6706, 0.5642], ["Al", 0.2969, 0.7858, 0.5433], ["Al", 0.0283, 0.3411, 0.8901], ["Al", 0.7862, 0.8638, 0.8376], ["Al", 0.5034, 0.864, 0.807], ["O", 0.114, 0.6267, 0.9809], ["Al", 0.2899, 0.3179, 0.5366], ["Al", 0.181, 0.1268, 0.851], ["O", 0.2831, 0.8159, 0.717], ["O", 0.104, 0.4784, 0.8911], ["Al", 0.602, 0.8392, 0.9007], ["O", 0.1146, 0.6605, 0.7411], ["O", 0.788, 0.8771, 0.6466], ["Al", 0.1258, 0.5192, 0.7754], ["O", 0.1241, 0.8133, 0.8023], ["O", 0.9313, 0.2561, 0.5521], ["O", 0.1924, 0.1205, 0.7956], ["O", 0.3305, 0.3907, 0.869], ["O", 0.5369, 0.8156, 0.9493], ["O", 0.37, 0.7823, 0.8005], ["Al", 0.4418, 0.8838, 0.61], ["O", 0.9739, 0.556, 0.6668], ["O", 0.6891, 0.7926, 0.5696], ["Al", 0.14, 0.5644, 0.5423], ["O", 0.6389, 0.6206, 0.9803], ["O", 0.9001, 0.6695, 0.7427], ["O", 0.0224, 0.7605, 0.8852], ["O", 0.6162, 0.1916, 0.568], ["O", 0.4353, 0.2693, 0.9502], ["O", 0.678, 0.5936, 0.7841], ["O", 0.9576, 0.4345, 0.4944], ["O", 0.8927, 0.5915, 0.8972], ["O", 0.6419, 0.9893, 0.887], ["Ta", 0.9095, 0.411, 0.7011], ["Al", 0.4753, 0.5381, 0.6819], ["Al", 0.3875, 0.6924, 0.8481], ["O", 0.2752, 0.642, 0.88], ["Al", 0.9987, 0.3883, 0.5456], ["O", 0.5994, 0.9211, 0.5074], ["O", 0.4397, 0.3201, 0.5499], ["O", 0.5884, 0.5938, 0.6475], ["Al", 0.3423, 0.4516, 0.8124], ["O", 0.51, 0.0154, 0.5955], ["O", 0.7069, 0.3503, 0.8034], ["O", 0.516, 0.8983, 0.7439]]}, "definitions": "The barrier for holes is the channel's valence edge less the insulator's, and that for electrons is the insulator's conduction edge less the channel's. By our own rule, the glass's valence edge passes over one filled level for every 20 anions, which in oxides usually puts it 0.2 to 0.7 eV under the highest, and with nitrogen can put it further. Its conduction edge passes over up to as many empty levels that are spread over fewer than ten atoms.", "run_times": ["r²SCAN and HSE06 on the channel's crystal in our DFT code (8 atoms): 44 s on 16 vCPUs (Intel Xeon).", "melt, quench and vibrations of the glass with PET-MAD, 6 runs (119 atoms): 1,177 to 2,408 s each on 4 vCPUs (AMD EPYC, Intel Xeon).", "r²SCAN relaxation of the glass in our DFT code, 6 runs (119 atoms): 113 to 443 s each on 16 vCPUs (AMD EPYC, Intel Xeon).", "levels of the glass in our DFT code, once with HSE06 and twice with dielectric-dependent PBE0, 6 runs (119 atoms): 193 to 352 s each on 16 vCPUs (AMD EPYC, Intel Xeon).", "melt and quench of the insulator on the channel with PET-MAD, 10 runs (239 atoms): 634 to 2,091 s each on 16 vCPUs (AMD EPYC, Intel Xeon).", "r²SCAN relaxation of the stack in our DFT code, 10 runs (239 atoms): 152 to 1,148 s each on 16 vCPUs (AMD EPYC, Intel Xeon)."]}